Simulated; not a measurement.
{"formula": "ZnF2", "space_group": "P4_2/mnm", "property": "the electronic permittivity and Born charges in a chosen functional, on the same structure", "method": {"name": "the electrons' response, starting from the crystal as relaxed in r²SCAN", "program": "our DFT code", "settings": {"functional": "hse06"}, "run_in": "HSE06", "as_run": ["Our DFT code calculated the response to a field by perturbation theory in HSE06, on the structure from r²SCAN."], "by_quantity": ["birefringence: HSE06, on the structure from r²SCAN, of the electrons alone, at long wavelengths; in size", "electronic permittivity: HSE06, on the structure from r²SCAN", "refractive index: HSE06, on the structure from r²SCAN, of the electrons alone, at long wavelengths"], "in_general": "Perturbation theory in the chosen functional, with no U, gives the electrons' response to a uniform field, with local fields and exchange and correlation. The structure and magnetic order stay the ground state's, so a difference between functionals is the electrons' alone. Against about 20 crystals' measurements, the mean permittivity in PBEsol was typically 10% high, in r²SCAN 4% high and in HSE06 2% off, more at narrow gaps. Our DFT code, or in a repeat VASP, gives the permittivity and the Born charges, and our own scripts impose the crystal's symmetry and the charges' sum rule, and take square roots for the indices."}, "notes": ["Our DFT code calculated the response to a field by perturbation theory in HSE06, on the structure from r²SCAN."], "values": {"electronic_permittivity_in_HSE06": 2.3, "refractive_index_in_HSE06": 1.517, "birefringence_in_HSE06": 0.031}, "structure": {"cell": {"a": 4.704, "c": 3.126}, "sites": [["Zn", "2a", 0, 0, 0], ["F", "4f", 0.3032, 0.3032, 0]], "relaxed_in": "r²SCAN", "starting_structure": "a measured one from the Crystallography Open Database"}, "notes_on_the_results": {"notes": ["Electronic permittivity ε∞, with the ions held: 2.27 in the plane of a and b and 2.36 along c, with a mean of 2.30. Well below the gap and above the vibrations, the mean gives a refractive index of 1.517, and the birefringence is 0.031, with the higher index for a field along c.", "Born charges in e, as means over directions: Zn +2.30, F −1.15 (principal values −1.52, −1.21 and −0.72)."]}, "run_times": {"this_calculation": ["Our DFT code, HSE06 single point (6 atoms, 45 k-points): 17 s on 16 vCPUs (Intel Xeon).", "Our DFT code, HSE06 DFPT permittivity and Born charges with their ground state (6 atoms, 45 k-points, 96-point k-mesh for the field's response in a reduced basis, 36-point k-mesh for the exact exchange in that response): 89 s on 16 vCPUs (AMD EPYC).", "Together these used 28 vCPU-minutes."]}}